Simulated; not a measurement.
{"formula": "Ca3NiGa3Ge2", "space_group": "P-62m", "property": "optical response and colour of a metal", "method": {"name": "r²SCAN", "program": "dft", "known_error": "In our tests on 21 metals, its reflectance near 633 nm missed the measured one by 4 percentage points in the median, but by 19 to 28 in copper, TiN and AuAl₂, and in an earlier test by 38 in VN."}, "notes": ["The spectrum is that of independent particles, without local fields or spin–orbit coupling. The free electrons' damping isn't calculated, but taken as 0.1 eV. The transitions between bands are smeared by 0.1 eV, and their lifetimes, which would smooth peaks and dips, are left out.", "A reflectance is a flat surface's at normal incidence, and the colour is that of its mirror reflection in daylight. They and ε are means over polarisations. The film is free-standing and has that mean ε, and the sunlight is AM1.5G. The sphere is far smaller than the wavelength, and a value for a range is a mean over photon energy. The dip is the lowest clear local minimum from 390 to 750 nm, and its place is only rough.", "The lowest plasmon is taken as the first energy at which ε₁ rises through zero with an ε₂ under 2, or under 5 if that zero is sharp. The strongest peak of energy loss can lie far higher. Over 8 eV ε₁ often grazes zero, so the plasmon can be many eV wide, and another zero could have counted. Its energy hasn't been tested against measurement."], "values": {"unscreened_plasma_energy_of_free_electrons_eV": 3.4, "least_unscreened_plasma_energy_over_polarisations_eV": 2.94, "polarisation_of_plasmon_and_onset": "across c", "lowest_plasmon_eV": 13.66, "interband_onset_eV": null, "reflectance_percent": {"450 nm": 51, "550 nm": 60, "633 nm": 56, "650 nm": 54}, "permittivity_at_633_nm": {"ε1": 5.1, "ε2": 29}, "dip_in_reflectance": {"wavelength_nm": 700, "reflectance_percent": 52}, "interband_ε2": {"0.5 eV": 21, "0.75 eV": 16, "1 eV": 21, "1.25 eV": 33, "1.5 eV": 29, "2 eV": 29, "3 eV": 14, "5 eV": 6.0}, "colour_CIELAB": {"L*": 81, "a*": -3, "b*": 6, "C*": 7}, "sunlight_absorbed_by_an_opaque_piece_percent": 45, "daylight_through_a_10_nm_film_percent": 18, "width_of_hyperbolic_range_eV": 0.0, "absorption_of_a_small_sphere_in_water_um2_per_um3": {"400 to 700 nm": 15, "700 to 1350 nm": 4.4}, "mean_interband_ε2_from_800_to_2500_nm": 24}, "structure": {"cell": {"a": 6.909, "c": 4.276}, "sites": [["Ca", "3f", 0.414, 0, 0], ["Ni", "1a", 0, 0, 0], ["Ga", "3g", 0.7715, 0, 0.5], ["Ge", "2d", "1/3", "2/3", 0.5]], "relaxed_in": "r²SCAN", "starting_structure": "a calculated one from the Alexandria database"}, "ground_state": {"method": "r²SCAN", "program": "dft", "energy_above_hull_meV_per_atom": 77, "magnetic_order": "none"}, "notes_on_the_results": {"notes": ["The free electrons' plasma energy is 3.40 eV (3.6 across c and 2.9 along c). The plasmon is given for light polarised across c, where the crystal conducts best. That polarisation's ε₁ first rises through zero at 0.60 eV, but with an ε₂ of 13 that is too damped to count as a plasmon. The lowest zero that is sharp, or has little loss, is the plasmon at 13.66 eV.", "Up to 8 eV, the mean ε₂ of the transitions between bands has local peaks of 33 at 1.3 eV and 29 at 2.0 eV. For light polarised across c, the ε₂ of the transitions between bands is already over 1 at 0.3 eV, the lowest energy that is looked at, so no onset is given. A clear window, in which it stays under 1 just above the plasmon, is looked for only where the plasmon lies under 5 eV.", "At 633 nm, by axis, ε is 4.5 + 35i across c and 6.2 + 16i along c. Depending on the polarisation, it reflects 61% across c and 46% along c, a contrast of 15 points.", "The absorption of a small sphere of it in water has no strong, clear peak between 0.5 and 5 eV, but rises to 76 μm² per μm³ by 5 eV. The sphere's plasmon needs ε₁ near −3.5 and a small ε₂.", "From 2.90 eV to 4.52 eV, ε₁ is negative for one polarisation and positive for another, and that is the widest of several such stretches. But to count as hyperbolic it has to be larger in size than ε₂ in both, and no such range is 0.05 eV wide. Within that stretch it comes nearest at 3.96 eV, where ε is −7.2 + 9.8i across c and 5.8 + 7.4i along c."]}, "run_times": {"this_property": ["r²SCAN single point with independent-particle optics (9 atoms, 490 k-points, 130 bands, k·p interpolation between the k-points): 1.9 min on 4 vCPUs (Intel Xeon)."]}}